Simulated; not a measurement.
{"material": "amorphous SiO₂/largely crystalline HfO₂ with an oxide layer of Hg", "family": "dipole layers between amorphous silica and largely crystalline hafnia", "design": {"dopant": "Hg", "codopant": null, "share": 50}, "added_cations_1e14_per_cm2": {"Hg": 7.26}, "method": "Learned potentials made this structure. NEP89 quenched the two films, and PET-MAD relaxed them, and then, with every mass set to 25 u, melted the middle of the stack at 5000 K, held it at 3200 K for 4.5 ps, cooled it to 1400 K in 9 ps and then to 100 K, and relaxed it. r²SCAN at 500 eV (PAW, Γ point, dipole correction) then relaxed it for up to 12 steps, towards 0.12 eV/Å. Atoms tagged 0 stayed where the potentials put them, and those tagged 2 moved as one body. The undoped stacks' and crystalline oxides' values were calculated beforehand in the DFT code, with the same PAW files. A threshold shift is the vacuum step of a blank, which is the same stack with a layer of HfO₂, less this stack's.", "check_against_measurements": "This method missed its check: for six elements, differences between mean shifts were 0.32 V off, where 0.25 was allowed and predicting no change gives 0.44. That supports a large change's direction, and not its size. The other quantities are unchecked. No measured shift was compared for Hg.", "limits": "There is no silicon channel, gate metal or fixed charge, and the layer was put at the interface by hand. The potentials have no explicit long-range electrostatics. PET-MAD's energies favour large dipoles more than r²SCAN's do, so it probably exaggerates differences between layers. The slab's free faces can set its gap. The melt's height is fixed by an assumed volume for each oxide, which the added thickness mostly repeats.", "note": "This is one small glass. Its step scatters from glass to glass by 0.6 to 1.2 V, depending on the layer, so only the mean of many is a prediction. A state's shares are as the DFT code divides it among the atoms, and another division would give other shares.", "zero_of_the_shifts": "The blank only adds HfO₂ to HfO₂, which should shift nothing, yet its vacuum step lies 0.26 ± 0.05 V from that of the stack with no layer, for an unknown cause. So the zero of these shifts is unsure by about that much, and those from the blank were mostly more negative than the measured ones.", "left_out_of_the_mean_because": "the gap was under 0.2 eV", "r2SCAN": {"vacuum_step_hafnia_less_silica_eV": -2.069, "slab_gap_eV": 0.038, "highest_filled_state_shares": {"O": 0.95, "Si": 0.05, "Hf": 0.0, "Hg": 0.0}, "lowest_empty_state_shares": {"O": 0.72, "Si": 0.0, "Hf": 0.03, "Hg": 0.24}, "threshold_shift_V": 1.101, "largest_force_left_eV_per_angstrom": 0.271, "dopants": {"Hg": {"effective_coordination_number": 2.58, "oxygen_bond_angstrom": 2.231, "share_of_its_oxygens_on_Si": 0.44, "share_of_its_oxygens_on_Hf": 0.69}}, "Si_O_Si_bridges": 46, "oxygens_on_one_Si": 5, "O_O_bonds": 1}, "structure_from_the_learned_potentials": {"cell_angstrom": [10.5, 10.5, 29.0], "elements": "O O O Si O O Si O O Si Si Si O O Si Si O Si O Si O Si Si Si O O Si O Si O O O Si Si O O Si O O Si O O Si O O O O O O O O O O Si O Si Si O O Si O O O O O O O O Si O O O O Hf Hf O O O O O O O O Hf Hf O O Hf O O O Hf O O O O Hf Hf O O O O Hf O Hf O O O Hf O Hf Hf O O O O O Hf Hf Hf O O O Hf Hf O O Hf O Hf O O O Hf O Hf O O O O Hf O Hf O O O O O Hg Hg Hg Hg O Hg O Hg O Hg Hg O", "tags": "0110111100111100010000100000110111010111101111010000110011100111100010102121122122212112121111111122221112222122121112211221221112222211211222111111111111111111", "positions_angstrom": [[9.99, 1.163, 5.309], [7.483, 1.077, 10.808], [3.099, 8.986, 13.293], [6.334, 0.602, 7.099], [10.33, 8.297, 9.268], [7.839, 4.953, 13.039], [9.114, 3.992, 13.262], [0.968, 8.637, 11.659], [8.33, 4.993, 7.802], [7.31, 4.896, 9.066], [0.5, 2.684, 9.167], [4.411, 9.174, 9.599], [7.91, 8.908, 10.43], [1.757, 3.974, 14.94], [10.016, 8.405, 7.69], [2.273, 7.023, 6.919], [2.165, 5.665, 6.021], [7.824, 7.349, 10.893], [5.89, 4.426, 8.385], [10.462, 2.546, 6.098], [2.137, 4.033, 8.091], [7.879, 7.685, 5.876], [6.352, 5.562, 12.782], [8.198, 4.75, 6.185], [9.816, 9.944, 7.189], [5.176, 10.099, 6.547], [4.969, 8.501, 6.769], [7.59, 0.715, 6.081], [8.442, 2.398, 10.782], [7.318, 6.354, 9.717], [8.616, 7.689, 7.314], [2.053, 6.271, 13.612], [1.683, 4.706, 13.469], [0.25, 7.545, 10.655], [2.608, 6.528, 8.444], [2.824, 3.923, 12.617], [9.007, 10.452, 5.864], [7.748, 3.72, 10.12], [3.31, 4.825, 10.239], [7.038, 10.219, 10.058], [1.797, 1.801, 9.56], [3.49, 7.952, 6.325], [2.505, 9.136, 11.773], [9.347, 7.046, 11.353], [9.793, 1.999, 10.053], [5.368, 4.542, 11.911], [8.546, 9.016, 5.112], [0.119, 4.548, 12.966], [6.987, 0.029, 8.464], [0.841, 7.789, 6.968], [8.214, 6.169, 5.342], [1.482, 3.083, 5.738], [3.401, 8.407, 10.614], [3.918, 3.927, 11.387], [6.249, 7.796, 6.031], [5.566, 3.624, 6.986], [1.957, 5.228, 9.378], [6.713, 7.006, 12.047], [2.592, 0.259, 11.54], [2.477, 4.132, 6.506], [10.492, 2.224, 7.681], [8.769, 2.682, 12.364], [5.592, 9.72, 10.571], [3.718, 0.114, 9.184], [5.606, 5.935, 14.17], [5.664, 2.043, 7.299], [4.088, 3.887, 6.358], [4.992, 8.235, 8.358], [3.07, 1.182, 10.265], [6.736, 4.058, 5.938], [1.253, 6.345, 10.458], [9.41, 3.754, 5.755], [3.413, 0.377, 21.874], [8.609, 0.486, 19.686], [2.001, 5.633, 22.359], [1.806, 3.967, 18.378], [2.283, 9.158, 20.226], [8.622, 2.135, 23.838], [8.624, 9.131, 23.84], [2.183, 5.697, 20.254], [0.886, 0.384, 22.074], [6.137, 3.885, 22.074], [0.564, 9.134, 23.886], [0.071, 3.803, 16.214], [9.917, 0.383, 23.466], [9.857, 5.49, 19.725], [2.329, 7.368, 18.221], [2.002, 9.133, 22.359], [0.35, 5.716, 16.665], [8.622, 5.635, 23.841], [4.698, 2.202, 19.918], [8.657, 3.848, 19.692], [7.321, 2.1, 20.139], [4.885, 7.183, 17.915], [7.475, 5.608, 20.289], [4.812, 8.999, 19.713], [3.736, 7.223, 19.718], [5.972, 2.299, 18.31], [8.665, 7.378, 21.881], [3.372, 9.131, 23.832], [8.665, 0.379, 21.883], [0.563, 2.134, 23.887], [1.273, 9.17, 18.428], [4.649, 5.463, 19.9], [0.924, 5.9, 18.582], [6.138, 0.386, 22.073], [3.412, 3.881, 21.876], [0.884, 3.883, 22.071], [4.665, 7.383, 23.46], [5.825, 2.345, 15.964], [7.253, 9.134, 22.366], [2.0, 2.134, 22.358], [7.788, 9.161, 20.279], [5.811, 2.134, 23.887], [5.489, 8.918, 15.952], [10.357, 0.12, 18.708], [9.872, 2.162, 20.096], [4.665, 0.382, 23.459], [9.917, 3.883, 23.465], [0.852, 2.02, 18.686], [2.201, 2.113, 20.245], [0.887, 7.383, 22.073], [6.138, 7.385, 22.075], [3.442, 3.885, 19.694], [4.665, 3.883, 23.46], [5.812, 5.633, 23.888], [5.248, 0.39, 18.189], [5.995, 8.883, 17.944], [7.551, 7.62, 18.111], [7.252, 2.135, 22.365], [3.37, 2.132, 23.829], [3.372, 5.635, 23.83], [0.565, 5.632, 23.885], [9.917, 7.383, 23.465], [2.414, 0.429, 18.276], [8.586, 7.26, 19.754], [3.414, 7.379, 21.874], [9.807, 3.422, 17.995], [7.817, 10.198, 17.832], [8.662, 3.882, 21.883], [7.252, 5.634, 22.367], [5.812, 9.136, 23.887], [3.768, 0.338, 19.748], [1.03, 9.026, 16.351], [7.84, 1.175, 17.761], [0.898, 1.985, 16.578], [0.581, 4.202, 9.739], [7.264, 3.892, 18.148], [2.953, 0.89, 14.237], [10.338, 0.161, 15.666], [6.125, 5.567, 17.867], [1.382, 7.5, 15.068], [9.139, 3.557, 14.832], [8.12, 1.298, 14.904], [4.049, 2.356, 10.88], [5.522, 0.373, 15.619], [4.41, 3.573, 17.828], [4.446, 7.563, 13.878], [3.608, 3.129, 15.836], [10.376, 7.81, 18.978]]}, "structure_after_r2SCAN": {"cell_angstrom": [10.5, 10.5, 29.0], "elements": "O O O Si O O Si O O Si Si Si O O Si Si O Si O Si O Si Si Si O O Si O Si O O O Si Si O O Si O O Si O O Si O O O O O O O O O O Si O Si Si O O Si O O O O O O O O Si O O O O Hf Hf O O O O O O O O Hf Hf O O Hf O O O Hf O O O O Hf Hf O O O O Hf O Hf O O O Hf O Hf Hf O O O O O Hf Hf Hf O O O Hf Hf O O Hf O Hf O O O Hf O Hf O O O O Hf O Hf O O O O O Hg Hg Hg Hg O Hg O Hg O Hg Hg O", "tags": "0110111100111100010000100000110111010111101111010000110011100111100010102121122122212112121111111122221112222122121112211221221112222211211222111111111111111111", "positions_angstrom": [[9.99, 1.163, 5.309], [7.387, 1.072, 10.797], [2.993, 8.864, 13.266], [6.334, 0.602, 7.099], [10.283, 8.302, 9.273], [7.718, 4.874, 13.087], [8.962, 3.88, 13.289], [0.898, 8.593, 11.645], [8.33, 4.993, 7.802], [7.31, 4.896, 9.066], [0.431, 2.642, 9.185], [4.365, 9.155, 9.583], [7.84, 8.891, 10.471], [1.583, 3.75, 14.943], [10.016, 8.405, 7.69], [2.273, 7.023, 6.919], [2.165, 5.665, 6.021], [7.757, 7.328, 10.909], [5.89, 4.426, 8.385], [10.462, 2.546, 6.098], [2.137, 4.033, 8.091], [7.879, 7.685, 5.876], [6.258, 5.513, 12.789], [8.198, 4.75, 6.185], [9.816, 9.944, 7.189], [5.176, 10.099, 6.547], [4.969, 8.501, 6.769], [7.59, 0.715, 6.081], [8.36, 2.372, 10.772], [7.271, 6.352, 9.717], [8.616, 7.689, 7.314], [1.905, 6.128, 13.747], [1.53, 4.58, 13.503], [0.175, 7.515, 10.636], [2.608, 6.528, 8.444], [2.703, 3.874, 12.631], [9.007, 10.452, 5.864], [7.727, 3.732, 10.136], [3.244, 4.806, 10.268], [6.984, 10.201, 10.052], [1.728, 1.777, 9.603], [3.49, 7.952, 6.325], [2.44, 9.061, 11.744], [9.286, 7.013, 11.353], [9.715, 1.97, 10.048], [5.269, 4.488, 11.94], [8.546, 9.016, 5.112], [-0.028, 4.448, 13.022], [6.987, 0.029, 8.464], [0.841, 7.789, 6.968], [8.214, 6.169, 5.342], [1.482, 3.083, 5.738], [3.351, 8.369, 10.585], [3.826, 3.886, 11.406], [6.249, 7.796, 6.031], [5.566, 3.624, 6.986], [1.927, 5.216, 9.358], [6.654, 6.949, 12.067], [2.537, 0.197, 11.542], [2.477, 4.132, 6.506], [10.492, 2.224, 7.681], [8.672, 2.608, 12.354], [5.528, 9.716, 10.562], [3.646, 0.085, 9.178], [5.498, 5.867, 14.179], [5.664, 2.043, 7.299], [4.088, 3.887, 6.358], [4.992, 8.235, 8.358], [3.008, 1.141, 10.266], [6.736, 4.058, 5.938], [1.186, 6.321, 10.422], [9.41, 3.754, 5.755], [2.845, 0.052, 21.848], [8.124, 0.168, 19.679], [1.432, 5.309, 22.332], [1.561, 3.622, 18.199], [1.717, 8.823, 20.188], [8.053, 1.81, 23.812], [8.055, 8.806, 23.813], [1.638, 5.351, 20.207], [0.317, 0.059, 22.047], [5.568, 3.56, 22.048], [-0.005, 8.81, 23.859], [-0.104, 3.519, 16.181], [9.349, 0.058, 23.44], [9.415, 5.24, 19.871], [1.812, 7.043, 18.194], [1.433, 8.809, 22.333], [0.042, 5.473, 16.579], [8.054, 5.31, 23.815], [4.146, 1.964, 19.774], [8.262, 3.576, 19.709], [6.817, 1.812, 20.104], [4.422, 6.836, 18.004], [6.975, 5.269, 20.253], [4.25, 8.69, 19.745], [3.148, 6.941, 19.757], [5.588, 2.002, 18.353], [8.096, 7.053, 21.855], [2.803, 8.807, 23.806], [8.097, 0.054, 21.856], [-0.006, 1.81, 23.86], [0.752, 8.846, 18.343], [4.14, 5.239, 20.024], [0.397, 5.546, 18.525], [5.569, 0.061, 22.047], [2.843, 3.556, 21.849], [0.315, 3.559, 22.044], [4.096, 7.059, 23.434], [5.391, 2.039, 16.1], [6.685, 8.81, 22.34], [1.431, 1.81, 22.332], [7.159, 8.796, 20.126], [5.242, 1.809, 23.861], [4.997, 8.568, 16.234], [9.89, -0.219, 18.788], [9.354, 1.842, 20.026], [4.096, 0.058, 23.433], [9.349, 3.558, 23.438], [0.383, 1.687, 18.647], [1.692, 1.807, 20.211], [0.318, 7.058, 22.046], [5.57, 7.06, 22.049], [2.973, 3.656, 19.713], [4.096, 3.559, 23.433], [5.243, 5.309, 23.861], [4.874, 0.087, 18.325], [5.589, 8.602, 18.158], [6.965, 6.956, 18.104], [6.683, 1.81, 22.339], [2.801, 1.807, 23.803], [2.803, 5.31, 23.804], [-0.004, 5.308, 23.859], [9.348, 7.058, 23.438], [1.951, 0.082, 18.235], [8.137, 6.902, 19.79], [2.845, 7.055, 21.848], [9.58, 3.394, 18.074], [7.395, 9.875, 17.764], [8.094, 3.557, 21.856], [6.684, 5.31, 22.341], [5.243, 8.811, 23.86], [3.235, 0.054, 19.736], [0.415, 8.834, 16.283], [7.393, 0.846, 17.78], [0.322, 1.608, 16.591], [0.547, 4.178, 9.697], [6.932, 3.628, 18.1], [2.919, 0.992, 13.901], [9.508, -0.207, 15.589], [5.693, 5.279, 18.019], [1.011, 7.368, 15.053], [8.937, 3.381, 14.842], [7.492, 1.343, 15.099], [3.967, 2.313, 10.917], [4.937, -0.012, 15.663], [4.312, 3.718, 17.869], [4.243, 7.387, 13.81], [3.494, 3.103, 15.75], [9.813, 7.46, 18.81]]}, "run_times": ["melt and quench of 2 cells with the learned potential PET-MAD, 64 runs (160 atoms): 2,447 to 7,797 s each on 4 vCPUs (AMD EPYC, Intel Xeon).", "r²SCAN relaxation, 121 runs (160 atoms): 114 to 1,939 s each on 16 vCPUs (AMD EPYC, Intel Xeon).", "HSE06 single point, 3 runs (160 atoms): 553 to 1,151 s each on 16 vCPUs (AMD EPYC, Intel Xeon)."]}